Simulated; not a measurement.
{"material": "Pm-3m YAg(110) on P6₃/mmc MnBi(10-10)", "family": "joints between two conductors", "design": {"substrate": "MnBi", "film": "YAg", "fit": 1}, "method": "One abrupt interface between two stoichiometric slabs in vacuum, at 0 K, with the film strained to the substrate. Indices are on the axes of each space group's standard setting. Each crystal was relaxed beforehand in r²SCAN+rVV10 in VASP. The learned potential PET-MAD ranked its faces and endings, and with D3 chose the arrangement, and but for magnetic metals and some other magnets set the film's thinning and inner displacements and each slab's far face, which DFT holds as they are. r²SCAN+rVV10 in our DFT code (PAW, 480 eV, dipole correction) relaxed up to 6 Å on each side of the interface, and the same atoms of each slab alone, for up to three pairs of endings. The values are those of the pair with the highest work of separation less the cost of its two cuts, which is the potential's less what the bare slabs gain in DFT.", "check_against_measurements": {"summary": "The works were compared with published values for 30 pairs. The 6 pairs of solid elements, whose values rest on estimated surface energies, were 0.27 J/m² off (root mean square), but the 24 of a metal on a carbide, nitride or boride, mostly measured as liquid drops and then raised by 28% (the median by which the solid metals' calculated surface energies exceed their liquids' measured surface tensions), were 1.3 J/m² too high on average, and their differences hardly beat predicting none (1.15 against 1.26 J/m²). The work functions of 41 faces, nearly all of elements, were 0.31 eV off, and 0.11 eV too low on average. Works between other compounds, and the distance, are unchecked. About a fifth of the library was added after this comparison: most of its magnets, ordered alloys and semimetals, every crystal of over 24 atoms, and those with Pr, Nd or a noble gas.", "properties": {"work of separation": {"bar": "missed, with an error in a change of 1.18 J/m², against a bar of 0.45 and 1.44 for predicting no change", "least_change_taken_as_resolved": "1.45 J/m²"}, "contact potential": {"bar": "missed, with an error in a change of 0.41 eV, against a bar of 0.30 and 0.82 for predicting no change", "least_change_taken_as_resolved": "0.45 eV"}}}, "warnings": ["r²SCAN often makes a magnetic metal's moments too large, as it may MnBi's.", "Nothing tests how far the two crystals would react in time, or whether this interface could be grown. Other faces, endings or oxygen contents can give very different values."], "caution": "Some of these results are doubtful; see the notes after them.", "substrate": {"formula": "MnBi", "space_group": "P6_3/mmc", "lattice_lengths_A": [4.28, 4.28, 5.998], "face": "(10-10)", "cells_in_the_ending": 1, "outer_planes_before_relaxing": "Bi, Mn₂ at 1.2 Å, Bi at 2.5 Å", "on_the_relaxed_bare_face": "each element's outermost atom lies at a depth of 0.0 Å for Bi and 1.3 Å for Mn", "bare_work_function_eV": 4.42}, "film": {"formula": "YAg", "space_group": "Pm-3m", "lattice_lengths_A": [3.61, 3.61, 3.61], "face": "(110)", "cells_in_the_ending": 1, "outer_planes_before_relaxing": "YAg, YAg at 2.6 Å", "on_the_relaxed_bare_face": "each element's outermost atom lies at a depth of 0.0 Å for Y and 0.4 Å for Ag", "note": "The lattice lengths are the unstrained crystal's, and the bare levels the strained film's.", "bare_work_function_eV": 3.46}, "fit": "3 cells of YAg(110) on 2 of MnBi(10-10), with [1-11] along [0001], in 51.3 Å² and 62 atoms; the film is strained by −3.2% and −4.1% in the plane and +3.4% along its normal", "values": {"work_of_separation_J_per_m2": 1.82, "shortest_distance_across_A": 2.88, "contact_potential_eV": -0.96}, "standard_errors": {}, "definitions": {"work_of_separation_J_per_m2": "The energy to part the interface into two relaxed slabs, with the film still strained.", "shortest_distance_across_A": "The shortest distance between an atom of the substrate and one of the film.", "contact_potential_eV": "The film's work function less the substrate's, on the bare faces that join."}, "search": ["the learned potential PET-MAD, with D3's dispersion, relaxed 32 placings, and has a work of separation of 2.01 J/m² for this one", "MnBi ends, before relaxing and in one cell of its face, in Bi, Mn₂ at 1.2 Å, Bi at 2.5 Å", "YAg ends, before relaxing and in one cell of its face, in YAg, YAg at 2.6 Å", "the potential has no spin, and was given Ti in place of Mn", "in the search, magnetic MnBi kept its bulk's structure throughout"], "other_endings": [], "bonding": "shortest distance across 2.88 Å (Ag–Bi, the film's atom first); contacts within 1.17 times their covalent radii and 0.7 Å of both atoms' shortest: Ag–Bi 3.9 per nm² at 2.88 Å, Y–Bi 15.6 per nm² at 3.15–3.58 Å, Y–Mn 19.5 per nm² at 3.26–3.71 Å", "magnetism": ["bulk MnBi is ferromagnetic, with 4.0 µB on Mn and 3.9 µB for each formula unit, which came lowest from 6 collinear starts in VASP's r²SCAN before it was relaxed, by 113 meV for each magnetic atom; longer and non-collinear orders weren't tried, and the real crystal's may differ", "in our DFT code's spheres, which differ from VASP's, its magnetic atoms nearest the interface have 4.0 to 4.2 µB on Mn, against 4.2 µB on Mn at the bare face; inside the slab they have 4.1 µB on Mn", "with spins started as in the bulk, the joined cell has 62.4 µB, and its parts 63.0"], "moments_of_the_structures_atoms_bohr_magnetons": [-0.24, 4.2, 4.2, -0.17, -0.17, 4.07, 4.07, -0.17, -0.16, 4.08, 4.08, -0.17, -0.14, 4.04, 4.04, -0.06, -0.25, 4.2, 4.2, -0.17, -0.17, 4.07, 4.07, -0.17, -0.16, 4.08, 4.08, -0.16, -0.15, 4.17, 4.17, -0.06, -0.05, -0.0, 0.0, -0.0, 0.0, -0.0, 0.0, -0.0, -0.07, -0.0, -0.04, -0.0, 0.0, -0.0, 0.0, -0.0, -0.01, -0.0, 0.02, -0.01, -0.05, -0.0, 0.0, -0.0, 0.01, -0.0, -0.01, -0.0, -0.07, -0.0], "structure": {"cell_A": [[0.0, 5.998, 0.0], [-8.56, 0.0, 0.0], [0.0, 0.0, 40.32]], "symbols": "Bi Mn Mn Bi Bi Mn Mn Bi Bi Mn Mn Bi Bi Mn Mn Bi Bi Mn Mn Bi Bi Mn Mn Bi Bi Mn Mn Bi Bi Mn Mn Bi Y Ag Y Ag Y Ag Y Ag Y Ag Y Ag Y Ag Y Ag Y Ag Y Ag Y Ag Y Ag Y Ag Y Ag Y Ag", "substrate_atoms": 32, "positions_from_the_learned_potential_A": [[-4.28, 1.5, 6.9], [-2.14, 0.0, 8.13], [-2.14, 3.0, 8.13], [-0.0, 4.5, 9.37], [-2.14, 1.5, 10.6], [-0.0, 0.0, 11.84], [-0.0, 3.0, 11.84], [-2.14, 4.5, 13.07], [-4.28, 1.5, 14.31], [-2.14, 0.0, 15.54], [-2.14, 3.0, 15.54], [-0.0, 4.5, 16.78], [-2.14, 1.5, 18.02], [-4.28, 0.0, 19.25], [-4.28, 3.0, 19.25], [-2.14, 4.5, 20.49], [-8.56, 1.5, 6.9], [-6.42, 0.0, 8.13], [-6.42, 3.0, 8.13], [-4.28, 4.5, 9.37], [-6.42, 1.5, 10.6], [-4.28, 0.0, 11.84], [-4.28, 3.0, 11.84], [-6.42, 4.5, 13.07], [-8.56, 1.5, 14.31], [-6.42, 0.0, 15.54], [-6.42, 3.0, 15.54], [-4.28, 4.5, 16.78], [-6.42, 1.5, 18.02], [0.0, 0.0, 19.25], [0.0, 3.0, 19.25], [-6.42, 4.5, 20.49], [-5.7, 2.52, 33.42], [-5.7, 5.52, 33.07], [-4.28, 4.52, 30.65], [-7.13, 3.52, 30.85], [-5.7, 2.52, 28.06], [-5.7, 5.52, 28.06], [-4.28, 4.5, 25.65], [-7.21, 3.62, 25.35], [-6.06, 1.58, 21.61], [-5.56, 5.09, 23.17], [-8.56, 4.52, 33.42], [-8.56, 1.52, 33.07], [-7.13, 0.52, 30.65], [-1.42, 5.52, 30.85], [-8.56, 4.52, 28.06], [-8.56, 1.52, 28.06], [-7.0, 0.65, 25.39], [-1.35, 5.43, 25.36], [-8.56, 4.54, 22.76], [-8.56, 1.54, 23.0], [-2.85, 0.52, 33.42], [-2.85, 3.52, 33.07], [-1.42, 2.52, 30.65], [-4.28, 1.52, 30.85], [-2.85, 0.52, 28.06], [-2.85, 3.52, 28.06], [-1.52, 2.41, 25.41], [-4.23, 1.46, 24.38], [-2.49, 1.41, 21.6], [-2.99, 3.9, 23.18]], "relaxed_positions_A": [[-4.28, 1.5, 6.9], [-2.14, 0.0, 8.13], [-2.14, 3.0, 8.13], [0.0, 4.5, 9.37], [-2.14, 1.5, 10.6], [0.0, 0.0, 11.84], [0.0, 3.0, 11.84], [-2.14, 4.5, 13.07], [-4.28, 1.5, 14.31], [-2.13, -0.01, 15.55], [-2.13, 3.01, 15.55], [0.0, 4.5, 16.85], [-2.09, 1.49, 18.02], [-4.28, 0.06, 19.19], [-4.28, 2.95, 19.2], [-2.23, 4.45, 20.43], [-8.56, 1.5, 6.9], [-6.42, 0.0, 8.13], [-6.42, 3.0, 8.13], [-4.28, 4.5, 9.37], [-6.42, 1.5, 10.6], [-4.28, 0.0, 11.84], [-4.28, 3.0, 11.84], [-6.42, 4.5, 13.07], [-8.56, 1.5, 14.31], [-6.43, -0.01, 15.55], [-6.43, 3.01, 15.55], [-4.28, 4.5, 16.76], [-6.47, 1.52, 18.03], [-0.01, 0.02, 19.38], [0.01, 2.98, 19.39], [-6.33, 4.56, 20.43], [-5.71, 2.52, 33.42], [-5.71, 5.52, 33.06], [-4.28, 4.52, 30.65], [-7.13, 3.52, 30.85], [-5.7, 2.52, 28.06], [-5.7, 5.52, 28.06], [-4.28, 4.5, 25.61], [-7.25, 3.64, 25.37], [-6.07, 1.64, 21.59], [-5.56, 5.12, 23.15], [-8.56, 4.52, 33.42], [-8.56, 1.52, 33.06], [-7.13, 0.52, 30.65], [-1.42, 5.52, 30.85], [-8.56, 4.52, 28.06], [-8.56, 1.52, 28.06], [-6.99, 0.64, 25.4], [-1.31, 5.42, 25.37], [-8.56, 4.53, 22.69], [-8.56, 1.53, 23.05], [-2.85, 0.52, 33.42], [-2.85, 3.52, 33.06], [-1.42, 2.52, 30.65], [-4.28, 1.52, 30.85], [-2.85, 0.52, 28.06], [-2.85, 3.52, 28.06], [-1.54, 2.4, 25.42], [-4.24, 1.48, 24.3], [-2.48, 1.37, 21.57], [-2.98, 3.87, 23.15]], "largest_force_eV_per_A": 0.065}, "notes_on_the_results": {"warnings": ["The joined cell has rearranged, moving an atom of Y in YAg by 1.5 Å, and another search could end elsewhere."]}, "run_times": ["structure search with the learned potential PET-MAD and D3 (62 atoms): 129 s on 16 vCPUs (Intel Xeon).", "r²SCAN+rVV10 relaxation of a slab in our DFT code, 3 runs (30 to 62 atoms): 54 to 915 s each on 16 vCPUs (AMD EPYC, Intel Xeon).", "r²SCAN+rVV10 single point of a slab in our DFT code, 3 runs (30 to 62 atoms): 48 to 524 s each on 16 vCPUs (AMD EPYC, Intel Xeon)."]}